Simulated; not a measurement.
{"formula": "MgAl6O10", "space_group": "Cm", "property": "orbital make-up of the electronic states", "method": {"name": "r²SCAN, with Löwdin's projections of the states", "program": "our DFT code", "known_error": "In our tests on 61 crystals, our DFT code and VASP agreed within 0.05 eV on a centre and 1 point on a share nine times in ten, but another choice of orbitals often changes a share by 10 to 60% of itself, and typically moves a centre by 0.1 eV, or by 0.3 for an early metal's d and 0.7 for a metal's p."}, "notes": ["Our DFT code projects the states on free atoms' orbitals, made orthogonal by Löwdin's method, and our own script averages over energy, so counts and shares are approximate.", "A shell's centre is the mean energy of the middle 80% of its filled states, over all its element's atoms, and its marks are the means around their 10% and 90% points. Its count includes its share of the bonds, so a formally empty shell has one too.", "What a shell has below the lowest energy that is counted, as in the 2s bands of N, O and F, is left out, so its count can be short.", "Energies are from the valence-band top, and states are counted down to −12 eV. A shell may have gaps between its marks, so its centre is a mean and needn't be a level. Weight in a distant band can pull a mark far out, and the centre too.", "The shares of the highest filled and the lowest empty state are means over any states that are degenerate with them. Those within 0.3 eV can differ, since a flatter band nearby can outweigh that state.", "The remaining notes are on the crystal's structure and ground state.", "The gap in r²SCAN is typically 20 to 30% too narrow, by our tests."], "caution": "Some of these results are doubtful; see the notes after them.", "structure": {"cell": {"a": 9.771, "b": 5.671, "c": 23.144, "beta": 98.2}, "sites": [["Mg", "2a", 0.002, 0, -0.0005], ["Mg", "2a", 0.0589, 0, 0.1564], ["Mg", "2a", 0.2465, 0, 0.7381], ["Mg", "2a", 0.6519, 0, 0.9483], ["Al", "2a", 0.1119, 0, 0.3705], ["Al", "2a", 0.1279, 0, 0.8706], ["Al", "2a", 0.1983, 0, 0.5992], ["Al", "2a", 0.327, 0, 0.9741], ["Al", "2a", 0.3267, 0, 0.4762], ["Al", "2a", 0.3969, 0, 0.2016], ["Al", "2a", 0.4546, 0, 0.3493], ["Al", "2a", 0.5302, 0, 0.0753], ["Al", "2a", 0.5982, 0, 0.7932], ["Al", "2a", 0.7201, 0, 0.6651], ["Al", "2a", 0.7368, 0, 0.1772], ["Al", "2a", 0.792, 0, 0.3972], ["Al", "2a", 0.8458, 0, 0.5413], ["Al", "2a", 0.922, 0, 0.7653], ["Al", "4b", 0.0717, 0.2561, 0.4767], ["Al", "4b", 0.176, 0.2486, 0.2755], ["Al", "4b", 0.2774, 0.2524, 0.0753], ["Al", "4b", 0.3735, 0.2454, 0.8706], ["Al", "4b", 0.4713, 0.2489, 0.6652], ["O", "2a", 0.0511, 0, 0.7164], ["O", "2a", 0.0917, 0, 0.2377], ["O", "2a", 0.1705, 0, 0.5205], ["O", "2a", 0.1967, 0, 0.025], ["O", "2a", 0.2706, 0, 0.3276], ["O", "2a", 0.2765, 0, 0.8258], ["O", "2a", 0.3768, 0, 0.1197], ["O", "2a", 0.375, 0, 0.6289], ["O", "2a", 0.4572, 0, 0.917], ["O", "2a", 0.4744, 0, 0.43], ["O", "2a", 0.5716, 0, 0.7161], ["O", "2a", 0.5837, 0, 0.2246], ["O", "2a", 0.6683, 0, 0.5169], ["O", "2a", 0.6812, 0, 0.0302], ["O", "2a", 0.7631, 0, 0.3213], ["O", "2a", 0.7832, 0, 0.8205], ["O", "2a", 0.8628, 0, 0.1202], ["O", "2a", 0.8729, 0, 0.6212], ["O", "2a", 0.9713, 0, 0.9097], ["O", "2a", 0.9821, 0, 0.4258], ["O", "4b", 0.0199, 0.2365, 0.8204], ["O", "4b", 0.0418, 0.2526, 0.3294], ["O", "4b", 0.1255, 0.2498, 0.6287], ["O", "4b", 0.1338, 0.2749, 0.1193], ["O", "4b", 0.2174, 0.23, 0.4275], ["O", "4b", 0.2326, 0.2238, 0.9171], ["O", "4b", 0.3094, 0.2512, 0.2208], ["O", "4b", 0.3323, 0.2821, 0.7165], ["O", "4b", 0.4183, 0.2208, 0.0248], ["O", "4b", 0.4215, 0.2467, 0.5168]], "relaxed_in": "r²SCAN", "starting_structure": "a calculated one from the Materials Project"}, "values": {"filled_shells": {"Al 3p": {"electrons_per_atom": 0.7, "centre_eV": -5.95, "lower_mark_eV": -8.1, "upper_mark_eV": -3.6}, "O 2p": {"electrons_per_atom": 5.2, "centre_eV": -4.9, "lower_mark_eV": -7.8, "upper_mark_eV": -2.4}}, "shares_within_0.3_eV_of_the_valence_band_top_percent": {"O 2p": 97, "Al 3p": 1, "the rest": 2}, "shares_within_0.3_eV_of_the_conduction_band_bottom_percent": {"Al 3p": 10, "O 2p": 6, "the rest": 84}, "shares_of_the_highest_filled_state_percent": {"O 2p": 97, "Al 3p": 1, "the rest": 2}, "shares_of_the_lowest_empty_state_percent": {"Al 3p": 8, "O 2p": 4, "the rest": 88}}, "ground_state": {"method": "r²SCAN", "program": "our DFT code", "energy_above_hull_meV_per_atom": 49, "magnetic_order": "none"}, "notes_on_the_results": {"notes": ["The rest of the states lies in shells that aren't named, such as most elements' outer s, or in no orbital, as between the atoms. At the conduction-band bottom it is so large that the named shells are a poor description. Most metals' empty p shells aren't projected on, so their neighbours' counts and shares take in part of that weight.", "The remaining notes are on the crystal's structure and ground state.", "Another structure of this formula, one from the Materials Project in space group Cm too but with its atoms arranged differently, lies 11 meV per atom below the crystal."]}, "run_times": {"this_property": ["Our DFT code, r²SCAN single point with density of states (68 atoms, 5×5×5 k-mesh, 12×12×12 k-mesh for the density of states): 24 min on 16 vCPUs (AMD EPYC)."]}}